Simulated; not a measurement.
{"formula": "(H3O)C2O2Cl3·5H2O", "space_group": "P-1", "property": "orbital make-up of the electronic states", "method": {"name": "r²SCAN+rVV10, with Löwdin's projections of the states", "program": "our DFT code", "known_error": "In our tests on 61 crystals, our DFT code and VASP agreed within 0.05 eV on a centre and 1 point on a share nine times in ten, but another choice of orbitals often changes a share by 10 to 60% of itself, and typically moves a centre by 0.1 eV, or by 0.3 for an early metal's d and 0.7 for a metal's p."}, "notes": ["Our DFT code projects the states on free atoms' orbitals, made orthogonal by Löwdin's method, and our own script averages over energy, so counts and shares are approximate.", "A shell's centre is the mean energy of the middle 80% of its filled states, over all its element's atoms, and its marks are the means around their 10% and 90% points. Its count includes its share of the bonds, so a formally empty shell has one too.", "What a shell has below the lowest energy that is counted, as in the 2s bands of N, O and F, is left out, so its count can be short.", "Energies are from the valence-band top, and states are counted down to −12 eV. A shell may have gaps between its marks, so its centre is a mean and needn't be a level. Weight in a distant band can pull a mark far out, and the centre too.", "The shares of the highest filled and the lowest empty state are means over any states that are degenerate with them. Those within 0.3 eV can differ, since a flatter band nearby can outweigh that state.", "The rest of the states lies in shells that aren't named, such as most elements' outer s, or in no orbital, as between the atoms.", "The remaining notes are on the crystal's structure and ground state.", "In a crystal of molecules, the gap in r²SCAN+rVV10 was typically 35 to 45% narrower than by G₀W₀ in our tests."], "values": {"filled_shells": {"C 2p": {"electrons_per_atom": 2.0, "centre_eV": -5.69, "lower_mark_eV": -9.7, "upper_mark_eV": -2.5}, "H 1s": {"electrons_per_atom": 0.4, "centre_eV": -6.7, "lower_mark_eV": -7.8, "upper_mark_eV": -3.8}, "O 2p": {"electrons_per_atom": 4.9, "centre_eV": -3.32, "lower_mark_eV": -7.3, "upper_mark_eV": -0.6}, "Cl 3p": {"electrons_per_atom": 5.0, "centre_eV": -2.1, "lower_mark_eV": -5.9, "upper_mark_eV": -0.5}}, "shares_within_0.3_eV_of_the_valence_band_top_percent": {"O 2p": 66, "Cl 3p": 26, "C 2p": 5, "H 1s": 1, "the rest": 3}, "shares_within_0.3_eV_of_the_conduction_band_bottom_percent": {"Cl 3p": 38, "C 2p": 21, "O 2p": 6, "H 1s": 2, "the rest": 33}, "shares_of_the_highest_filled_state_percent": {"O 2p": 74, "Cl 3p": 24, "C 2p": 1, "the rest": 1}, "shares_of_the_lowest_empty_state_percent": {"Cl 3p": 37, "C 2p": 22, "O 2p": 7, "H 1s": 2, "the rest": 31}}, "structure": {"cell": {"a": 8.529, "b": 8.616, "c": 8.68, "alpha": 87.79, "beta": 60.49, "gamma": 73.32}, "sites": [["C", "2i", 0.0232, 0.033, 0.2303], ["C", "2i", 0.0538, 0.8447, 0.2056], ["H", "2i", 0.0327, 0.5574, 0.7455], ["H", "2i", 0.1591, 0.6716, 0.6829], ["H", "2i", 0.2151, 0.2576, 0.1424], ["H", "2i", 0.2846, 0.3869, 0.0124], ["H", "2i", 0.2696, 0.4749, 0.4589], ["H", "2i", 0.299, 0.4116, 0.2702], ["H", "2i", 0.3137, 0.4436, 0.7448], ["H", "2i", 0.3491, 0.8871, 0.6578], ["H", "2i", 0.365, 0.9686, 0.2076], ["H", "2i", 0.457, 0.2452, 0.3631], ["H", "2i", 0.4921, 0.4547, 0.7471], ["H", "2i", 0.4967, 0.1813, 0.7599], ["H", "2i", 0.503, 0.9589, 0.6843], ["O", "2i", 0.1421, 0.8747, 0.7115], ["O", "2i", 0.1653, 0.0719, 0.1958], ["O", "2i", 0.1651, 0.5561, 0.6713], ["O", "2i", 0.2163, 0.3713, 0.1395], ["O", "2i", 0.364, 0.4173, 0.3371], ["O", "2i", 0.405, 0.3892, 0.7833], ["O", "2i", 0.4862, 0.8689, 0.6145], ["O", "2i", 0.4783, 0.9341, 0.2193], ["Cl", "2i", 0.0033, 0.7786, 0.4185], ["Cl", "2i", 0.1019, 0.1948, 0.8557], ["Cl", "2i", 0.2907, 0.7384, 0.0432]], "relaxed_in": "r²SCAN+rVV10", "starting_structure": "a calculated one from the Materials Project"}, "ground_state": {"method": "r²SCAN+rVV10", "program": "our DFT code", "energy_above_hull_meV_per_atom": 97, "magnetic_order": "none"}, "run_times": {"this_property": ["Our DFT code, r²SCAN+rVV10 single point with density of states (52 atoms, 48 k-points, 448-point k-mesh for the density of states): 2.4 min on 16 vCPUs (Intel Xeon)."]}}